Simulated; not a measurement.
{"film": "amorphous In–Ga–Zn oxide (In:Ga:Zn = 4:1:1)", "defect": "one added H", "method": "Plane-wave PAW DFT in VASP 6.6.1, with the potentials In_d, Ga_d_GW, Zn, O and H, at 450 eV, in a periodic amorphous cell of about 72 metal atoms, made self-consistent at the one k-point (¼, ¼, ¼). Each run begins with a rough one in PBEsol, which in a charged cell gives a BRMIX warning, as it starts from neutral atoms. Every run is a single point at a structure that r²SCAN relaxed in our DFT code, in a cell that a learned potential had quenched. A defect's structure is a minimum from a search about one site. It needn't be the lowest there, nor its charge the stable one. The cell has one defect for about 100 O, and a uniform background cancels any charge. Its O are matched to the perfect film's by the least movement, which also names any vacant site, and a distance from the defect is from the nearest of that site and its H. r²SCAN and LAK are meta-GGAs, and HSE06 is a screened hybrid. A shift is a core electron's binding energy, as XPS sees it, less its element's mean in the perfect cell. An initial-state shift has no hole, and is that of the depth of r²SCAN's 1s level, for the metals too. A shift with the hole comes from the cost in total energy of taking an electron from one atom's O 1s, In 3d, Ga 2p or Zn 2p shell and out of the cell, while the valence electrons relax, without spin, and the atoms and the other core electrons are held. That cost less the 1s level's depth is set against its mean over eight O, or two atoms of that metal, drawn at random from the perfect cell, and the difference is added to the initial-state shift. A defect's cell is aligned with the perfect one on the levels of the half of the atoms that lie furthest from the defect. The atoms described are any hydroxyl's O, the nearest metal to any H on metal and, where electrons are trapped, the nearby metal or pair of metals whose spheres gain most s electrons in r²SCAN. Beside an H, those must also match the metals that hold the electrons in our DFT code. If that leaves no O or no metal, the most changed one is added, which is that within 4 Å whose 1s level the defect moves most, up or down. In, Ga and Zn count as bonded to O within 2.65, 2.35 and 2.5 Å, and to H within 2.45, 2.2 and 2.25, and H to O within 1.3.", "film's_making": "The film is modelled by 7 cubic, periodic and stoichiometric cells of 174 atoms, with no surface and no hydrogen of their own. A learned potential cooled each from a melt, at 10 K/ps from 1,900 to 700 K, at no pressure. 1 more of this film's cells was dropped for beginning to crystallise. r²SCAN relaxed the cells to zero pressure, though a cube keeps a shear stress of about 1 GPa, and aged them: it put a vacancy (neutral, and +2) or a proton at each O, or a hydride beside each metal atom, relaxed, undid that and relaxed again, and kept any form that was over 0.04 eV lower with no O–O or metal–metal bond. A wider search can still find lower ones. A sputtered or ALD film isn't made so, and its structure may differ.", "known_errors": "An initial-state shift can have the wrong sign beside a defect: in our first 450 or so defects, r²SCAN's hole added 0.4 to 1.0 eV at a hydroxyl, and took 0.3 to 1.0 eV from a metal with trapped electrons, 0.2 ± 0.1 from a hydride's metal and 0.1 ± 0.2 from an O beside a vacancy. Beside a charged defect that was alone, with no free carriers, the shifts would be roughly 0.2 eV higher for each positive charge and lower for each negative one, which can be 100% of them, and that isn't added. The few drawn atoms leave the zero of the shifts with a hole unsure by about 0.04 eV, or 8% of a shift of 0.5 eV. In five defects' cells, a cutoff of 600 eV or four k-points moved r²SCAN's shifts by at most 0.01 eV, or 2% of their mean size. Between gases, such shifts were within about 5% of those of PySCF with all electrons, though each metal had only two or three gases. No larger cell was tried, and no second code has repeated a film.", "lab_check": "Against hydroxyls' measured O 1s shifts in eight crystalline hydroxides and oxyhydroxides, r²SCAN's were 14% (0.16 eV) off on average, mostly too small, which passes our bar of 25%. LAK's and HSE06's were 12% off. In amorphous InGaZnO₄, ZnGa₂O₄ and ZnAl₂O₄, seven separations of O 1s from a metal's line, less the same in that metal's own oxide, were 92% (0.23 eV) off in r²SCAN, which misses that bar, though the sources themselves scatter by 0.1 to 0.3 eV. The shifts of metal–metal bonds in GaSe and InSe had the right sign and were 33% too small, but are too few for a test. No shift at a vacancy or a hydride was checked.", "series": "XPS shifts: added H atoms in amorphous In–Ga–Zn oxide (In:Ga:Zn = 4:1:1)", "cell": {"name": "cell 2, site 171", "atoms_with_no_defect": "In48 Ga12 Zn12 O102", "side_Å": 13.23, "film's_density_g/cm³": 6.37}, "charge": "+1", "hydrogen_is": "a hydroxyl", "atoms_within_4_Å_of_the_defect_or_described_below,_by_their_numbers_in_this_cell,_xyz_in_Å": "H 174: 0.00 0.00 0.00; O 117: -0.72 0.16 -0.64; O 164: 1.94 0.25 -0.22; O 105: 0.21 -2.32 0.33; In 19: 0.89 1.01 -1.96; In 29: -1.30 -1.78 -1.31; In 4: -2.17 0.98 1.26; Zn 60: 2.03 -1.74 -0.41; O 146: -0.68 2.30 1.74; O 89: -1.97 -0.98 2.01; O 91: 0.08 2.91 -1.11; In 42: -0.14 -1.86 2.51; Ga 48: 2.81 1.23 1.11; O 79: 0.76 -0.12 3.52; O 155: -2.55 -0.69 -2.70; O 121: -2.75 2.59 -0.07; O 88: -3.80 0.05 0.24; O 129: 2.37 -0.14 -3.13; O 167: -2.75 -2.80 -0.29; O 94: -0.28 -2.91 -2.72", "about_this_form": ["A wider search in r²SCAN has since found a lower form at this site and charge."], "atoms": [{"line": "O 1s of atom 117", "is": "a hydroxyl's O", "neighbours_(and_how_many_O_each_metal_has)": "In at 2.13 Å (5 O), In at 2.25 Å (6 O), In at 2.53 Å (6 O); H at 0.978 Å", "from_the_defect_Å": 0.98, "in_the_perfect_film": "In at 2.05 Å (5 O), In at 2.11 Å (6 O), In at 2.22 Å (6 O)", "moved_from_there_Å": 0.17, "initial-state_shift_in_r²SCAN_eV": 1.16, "of_which_the_change_from_the_perfect_film_eV": 1.63, "shift_with_the_hole_eV": {"r²SCAN": 1.65, "LAK": 1.79, "HSE06": 1.67}}, {"line": "In 3d of atom 19", "is": "the most changed metal within 4 Å", "neighbours": "O at 2.13, 2.17, 2.21, 2.22, 2.23 and 2.25 Å; nearest metal Zn at 3.07 Å", "from_the_defect_Å": 2.38, "in_the_perfect_film": "O at 2.11, 2.15, 2.18, 2.23, 2.28 and 2.31 Å; nearest metal Zn at 3.12 Å", "moved_from_there_Å": 0.18, "initial-state_shift_in_r²SCAN_eV": 0.32, "of_which_the_change_from_the_perfect_film_eV": 0.39, "shift_with_the_hole_eV": {"r²SCAN": 0.31, "LAK": 0.34, "HSE06": 0.32}}], "other_atoms_within_4_Å": {"columns": "the atom (and its neighbours), its distance from the defect in Å, its initial-state shift in r²SCAN, and the change in that from the perfect film, in eV", "rows": ["O 164 (InGaZn) 1.96 0.28 0.25", "O 105 (In3Zn) 2.35 0.25 0.13", "In 29 (5 O) 2.56 0.18 0.35", "In 4 (6 O) 2.69 -0.11 0.27", "Zn 60 (4 O) 2.71 0.07 0.10", "O 146 (In3) 2.96 -0.20 0.18", "O 89 (In2Ga2) 2.98 0.05 0.12", "O 91 (In4) 3.11 -0.15 0.13", "In 42 (5 O) 3.13 0.20 0.07", "Ga 48 (4 O) 3.26 0.44 0.08", "O 79 (In2Ga2) 3.60 0.45 0.02", "O 155 (In4) 3.77 -0.08 0.18", "O 121 (In4) 3.78 0.04 0.23", "O 88 (In2Ga) 3.81 -0.10 0.18", "O 129 (In3Zn) 3.93 -0.07 0.21", "O 167 (In2Ga) 3.94 0.14 0.12", "O 94 (In2Ga) 3.99 0.10 0.05"]}, "initial-state_shifts_in_r²SCAN_of_the_cell's_101_O_other_than_a_hydroxyl's": {"mean_change_from_the_perfect_film_of_the_12_within_4_Å_eV": 0.15, "greatest_eV": {"here": 0.94, "at_the_same_sites_in_the_perfect_film": 0.87}, "number_over_+0.8_eV": {"here": 1, "at_the_same_sites_in_the_perfect_film": 1}}, "rough_addition_to_the_shifts_beside_the_defect_if_it_were_alone,_with_no_background_or_free_carriers,_as_a_point_charge_in_the_film's_calculated_static_permittivity_eV": 0.18, "mean_seconds_for_one_hole_on_16_vCPUs,_with_the_last_two_starting_from_r²SCAN's_orbitals": {"the start in PBEsol": 270, "r²SCAN": 400, "LAK": 471, "HSE06": 2228}, "run_times": ["r²SCAN ground state, with core levels and field gradients, in VASP, 2 runs (174 to 175 atoms): 602 to 924 s each on 16 vCPUs (AMD EPYC, Intel Xeon).", "single points with a core hole in r²SCAN, then LAK, then HSE06, in VASP, 2 runs (175 atoms): 2,967 to 3,770 s each on 16 vCPUs (AMD EPYC, Intel Xeon).", "LAK ground state, with core levels and field gradients, in VASP (175 atoms): 892 s on 16 vCPUs (Intel Xeon).", "HSE06 ground state, with core levels and field gradients, in VASP (175 atoms): 3,389 s on 16 vCPUs (Intel Xeon)."]}